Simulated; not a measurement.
{"formula": "As2Te3", "space_group": "R-3m", "property": "Seebeck coefficient against doping and temperature", "of": {"carriers": "holes"}, "method": {"name": "Boltzmann equation at a constant relaxation time, on r²SCAN's bands with spin–orbit coupling and without rVV10", "program": "The DFT code and BoltzTraP2 26.3.1", "known_error": "In our tests on 18 doped crystals with gaps under 1 eV in r²SCAN, it missed 76 measured coefficients by 24 μV/K in the median, and nine in ten by under 100. Our checks add no k-points between the lines that a note describes, so a value can occasionally be off by several times what they show, above all where many bands cross near an edge, as in a supercell."}, "notes": ["The undoped values hang on the gap, and the coefficient above all on the assumption that electrons and holes have the same relaxation time.", "Each mass is that of one parabolic band with as many holes and the same conductivity or Seebeck coefficient. Those are of the holes alone, and count the undoped crystal's own among them.", "The values without an axis are for grains of all orientations side by side.", "While one sign of carrier conducts, the coefficient depends on how the relaxation time changes with energy, and not on its length. The second set of values has scattering in proportion to the density of states, which in doped crystals missed measurements by more, nearly always falling short, and sometimes had the wrong sign.", "Doping only moves the Fermi level in the static crystal's bands, which is crude at 10²¹ per cm³. Phonon drag and polarons are left out, and whether the crystal can be so doped or so heated isn't calculated.", "The remaining notes are on the crystal's structure and ground state.", "A real form can lie above another if it is made at high pressure or temperature. DFT can also misrank two forms, as r²SCAN puts rutile above anatase, and hcp Co above bcc.", "The ground state's two gaps alone don't show whether spin–orbit coupling has inverted the bands."], "caution": "Some of these results are doubtful; see the notes after them.", "structure": {"cell": {"a": 4.048, "c": 29.965}, "sites": [["As", "6c", 0, 0, 0.3949], ["Te", "3a", 0, 0, 0], ["Te", "6c", 0, 0, 0.2188]], "relaxed_in": "r²SCAN+rVV10", "starting_structure": "a calculated one from the Materials Project"}, "values": {"net_doping_per_cm3": [1e+18, 1e+19, 1e+20, 1e+21], "seebeck_coefficient_microvolt_per_K": {"300 K": [416, 258, 110, 48], "600 K": [-29, 192, 201, 90], "900 K": [-52, -6, 206, 130]}, "seebeck_coefficient_with_scattering_by_density_of_states_microvolt_per_K": {"300 K": [300, 193, 36, 8], "600 K": [-118, 29, 100, 22], "900 K": [-83, -66, 71, 44]}, "seebeck_coefficient_by_axis_microvolt_per_K": {"a": {"300 K": [410, 258, 111, 52], "600 K": [-64, 169, 205, 95], "900 K": [-72, -27, 203, 134]}, "c": {"300 K": [433, 258, 106, 37], "600 K": [105, 259, 191, 74], "900 K": [29, 74, 215, 117]}}, "conductivity_over_relaxation_time_1e18_per_ohm_m_s": {"300 K": [0.17, 1.6, 12, 65], "600 K": [1.4, 1.7, 9.8, 62], "900 K": [5.4, 5.4, 9.1, 58]}, "conductivity_over_relaxation_time_by_axis_1e18_per_ohm_m_s": {"a": {"300 K": [0.18, 1.7, 13, 74], "600 K": [1.6, 1.9, 11, 70], "900 K": [6.5, 6.4, 10, 67]}, "c": {"300 K": [0.15, 1.4, 11, 48], "600 K": [0.85, 1.3, 8.2, 44], "900 K": [3.3, 3.4, 6.9, 41]}}, "undoped_seebeck_coefficient_microvolt_per_K": {"300 K": -106, "600 K": -61, "900 K": -57}, "undoped_seebeck_coefficient_with_scattering_by_density_of_states_microvolt_per_K": {"300 K": -288, "600 K": -130, "900 K": -85}, "undoped_seebeck_coefficient_by_axis_microvolt_per_K": {"a": {"300 K": -157, "600 K": -94, "900 K": -77}, "c": {"300 K": 98, "600 K": 74, "900 K": 24}}, "undoped_conductivity_over_relaxation_time_1e18_per_ohm_m_s": {"300 K": 0.059, "600 K": 1.4, "900 K": 5.4}, "undoped_conductivity_over_relaxation_time_by_axis_1e18_per_ohm_m_s": {"a": {"300 K": 0.07, "600 K": 1.7, "900 K": 6.5}, "c": {"300 K": 0.035, "600 K": 0.83, "900 K": 3.3}}, "undoped_carriers_of_each_sign_per_cm3": {"300 K": 1.3e+17, "600 K": 5e+18, "900 K": 2.7e+19}, "fermi_level_below_the_valence_band_top_eV": {"300 K": [-0.07, -0.01, 0.08, 0.25], "600 K": [-0.13, -0.09, 0.04, 0.24], "900 K": [-0.14, -0.12, -0.02, 0.21]}, "conductivity_mass_in_electron_masses": {"300 K": [0.17, 0.18, 0.23, 0.43], "600 K": [0.25, 0.26, 0.29, 0.46], "900 K": [0.34, 0.34, 0.36, 0.48]}, "seebeck_mass_in_electron_masses": {"300 K": [0.72, 0.73, 0.87, 1.6], "600 K": [0.96, 0.97, 1.1, 1.6], "900 K": [1.2, 1.2, 1.3, 1.7]}, "highest_power_factor_over_relaxation_time_1e10_W_per_m_K2_s": {"300 K": 16, "600 K": 51, "900 K": 98}, "doping_at_that_power_factor_per_cm3": {"300 K": 8e+20, "600 K": 6e+20, "900 K": 1e+21}, "seebeck_coefficient_at_that_power_factor_microvolt_per_K": {"300 K": 53, "600 K": 108, "900 K": 130}, "with_a_coefficient_of_at_least_100_microvolt_per_K": {"highest_power_factor_over_relaxation_time_1e10_W_per_m_K2_s": {"300 K": 15}, "doping_at_that_power_factor_per_cm3": {"300 K": 1e+20}, "seebeck_coefficient_at_that_power_factor_microvolt_per_K": {"300 K": 101}}, "gap_of_these_bands_eV": 0.22}, "ground_state": {"method": "r²SCAN+rVV10", "program": "dft", "energy_above_hull_meV_per_atom": 17, "magnetic_order": "none"}, "notes_on_the_results": {"notes": ["The undoped crystal's own electrons and holes change the coefficient by 10 μV/K or more up to 10¹⁸ per cm³ at 300 K, up to 10¹⁹ at 600 K and up to 10²⁰ at 900 K, and the second set's often at heavier doping and lower temperature too. Those values, of which some even have their sign reversed, hang on the gap, and on giving electrons and holes the same relaxation time. r²SCAN usually makes a gap too narrow. HSE06 gives these bands a gap of 0.38 eV.", "The bands have a gap of 0.22 eV, against a gap of 0.31 eV without spin–orbit coupling.", "Within 0.3 eV of their top, the valence bands have maxima at a point near k = (0, 0.12, 1.21) (6 valleys) and at Γ (one valley, 0.10 eV lower). Here k is in the reciprocal axes of the conventional cell. Valleys with a barrier of under 15 meV between them count as one. Where two bands cross, the interpolation can make the crossing look like a valley.", "The sums count the calculated bands' states within 1.2 eV of the band edges, with BoltzTraP2's limit on the Fermi function's argument (fd._FD_XMAX) set to 60. For the second set, our script finds the mean squared velocity at each energy in bins of 0.005 meV, on up to eight randomly shifted k-meshes.", "BoltzTraP2 interpolated the bands from 3,482 k-points that symmetry leaves distinct, and misses further points near the edges by about 1 meV. The crystal's lattice planes lie up to 10.0 Å apart, so each k-point near a band edge was put on a line of 16 across the zone, at right angles to those planes. As a check, the sums were repeated with lines of half as many, and with a Fourier series that is smoother from one line to the next, and on a coarser mesh of the interpolated bands, each time with other random shifts. That changes the given tables of Seebeck coefficients and conductivities by 1% or less, with a coefficient's size taken as at least 86 μV/K and at most 500.", "The highest power factor is sought among the dopings of 10¹⁷ to 10²¹ per cm³ that give the coefficient the carriers' own sign, and leave the Fermi level within 0.5 eV of the gap. At 900 K it is still rising at one of those limits. At 300 K its coefficient is under 100 μV/K in size, so the carriers' own conduction of heat would leave a poor thermoelectric.", "The remaining notes are on the crystal's structure and ground state.", "The crystal lies 17 meV per atom above another structure of this formula, a measured one (COD 9017478) in space group C2/m, whose strongest bonds, judged by their lengths, form chains.", "In r²SCAN+rVV10, a gap as narrow as this crystal's is often half the real one, or less."]}, "run_times": {"this_property": ["r²SCAN single point, 2 runs (5 atoms): 6 s (100 k-points) and 7 s (338 k-points) on 4 vCPUs (AMD EPYC).", "r²SCAN single point with band energies, 4 runs (5 atoms, 200 k-points): from 6 s (bands at 58 k-points) to 11 s (bands at 106 k-points) on 4 vCPUs (AMD EPYC), summing to 34 s.", "r²SCAN+SOC single point with band energies, 4 runs (5 atoms, 144 k-points): from 8 s (bands at 42 k-points) to 18 s (bands at 205 k-points) on 16 vCPUs (AMD EPYC), summing to 56 s.", "r²SCAN+SOC single point with band energies, 12 runs (5 atoms, 144 k-points): from 96 s (bands at 236 k-points) to 3.7 min (bands at 237 k-points) on 4 vCPUs (Intel Xeon), summing to 29 min.", "BoltzTraP2, band interpolation and Boltzmann transport, 3 runs (5 atoms, 6 bands): from 2.2 min (2,370 irreducible k-points) to 3.9 min (3,482 irreducible k-points) on 16 vCPUs (AMD EPYC), summing to 9.4 min.", "BoltzTraP2, band interpolation and Boltzmann transport (5 atoms, 6 bands, 3,482 irreducible k-points): 2.3 min on 4 vCPUs (AMD EPYC).", "BoltzTraP2, band interpolation and search for valleys (5 atoms, 6 bands, 653 irreducible k-points): 27 s on 4 vCPUs (AMD EPYC).", "Together these used 5.0 vCPU-hours."]}}